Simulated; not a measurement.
{"formula": "CaLa2PdO6", "space_group": "P2_1/c", "property": "elastic stiffness", "method": {"name": "r²SCAN, from the stresses under strains of about 1% with the atoms relaxed, at 0 K", "program": "dft", "known_error": "In our tests of r²SCAN on semiconductors and insulators without moments, the bulk modulus was typically 6% from the measured one (167 crystals), and the shear modulus 4%, mostly too high (57)."}, "notes": ["The constants are the independent ones, in Voigt's notation, with x along a and y in the plane of a and b.", "The first three moduli are a polycrystal's, as Hill's means of Reuss's and Voigt's bounds, and they give the sound speeds and the Debye temperature. The hydrostatic bulk modulus is a single crystal's, in the limit of zero pressure. The minimum conductivity is Cahill's estimate of what vibrations alone would carry in the same solid fully disordered, at high temperature, and isn't the crystal's.", "An elastically stable crystal can still have unstable vibrations.", "The remaining notes are on the crystal's structure and ground state.", "In our tests on compounds of Rh, Ir, Pd, Pt or Au with oxygen or a halogen, the gap in r²SCAN was typically 30 to 50% narrower than HSE06's, which may itself be too wide."], "structure": {"cell": {"a": 5.681, "b": 5.91, "c": 9.891, "beta": 124.59}, "sites": [["Ca", "2a", 0, 0, 0], ["La", "4e", 0.2649, 0.0558, 0.749], ["Pd", "2d", 0.5, 0, 0.5], ["O", "4e", 0.1606, 0.0402, 0.267], ["O", "4e", 0.266, 0.6868, 0.0523], ["O", "4e", 0.379, 0.2171, 0.06]], "relaxed_in": "r²SCAN", "starting_structure": "a calculated one from the Alexandria database"}, "values": {"bulk_modulus_GPa": 147, "shear_modulus_GPa": 60.6, "young_modulus_GPa": 160, "poisson_ratio": 0.32, "elastically_stable": true, "elastic_constants_GPa": {"C11": 223, "C12": 137, "C13": 94.0, "C22": 209, "C23": 90.9, "C33": 245, "C44": 62.9, "C55": 48.8, "C66": 89.1, "C15": -3.0, "C25": 7.4, "C35": -10.4, "C46": 5.8}, "density_g_per_cm3": 6.32, "hydrostatic_bulk_modulus_GPa": 146, "bulk_modulus_bounds_GPa": [146, 147], "shear_modulus_bounds_GPa": [57.4, 63.8], "universal_anisotropy_index": 0.56, "bulk_over_shear_modulus": 2.42, "young_moduli_along_x_y_z_GPa": [126, 116, 194], "linear_compressibilities_along_x_y_z_per_TPa": [1.96, 2.43, 2.44], "longitudinal_sound_speed_km_per_s": 6.0, "transverse_sound_speed_km_per_s": 3.1, "mean_sound_speed_km_per_s": 3.47, "debye_temperature_K": 432, "minimum_lattice_thermal_conductivity_W_per_m_K": 1.2}, "ground_state": {"method": "r²SCAN", "program": "dft", "energy_above_hull_meV_per_atom": 0, "magnetic_order": "none"}, "run_times": {"this_property": ["r²SCAN relaxation in a fixed cell for the elastic constants, 9 runs (20 atoms, 72 k-points): from 11 s (2 steps) to 25 s (4 steps) on 16 vCPUs (AMD EPYC), summing to 3.0 min."]}}